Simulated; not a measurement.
{"material": "amorphous W₇₇N₁₈Si₅", "nominal_atomic_percent": {"N": 18.0, "Si": 5.0, "W": 77.0}, "how_its_cells_were_made": "The learned potential PET-MAD-S 1.6 cooled 6 melts of about 100 atoms (starting temperature 4400 to 4500 K) at 97 to 300 K/ps, with its pressure corrected to DFT's, to 45% of their starting temperature, and then to 300 K in a few ps. VASP, in r²SCAN at one k-point, without spin, then relaxed each glass's atoms and volume at 0 K. Springs keep nitrogen atoms from pairing while a cell is hot, so a real melt might lose that nitrogen as gas. So fast a quench leaves more disorder than a real glass has, and the composition may really crystallise or unmix. A quench can leave far fewer Si–N bonds than a sputtered film has.", "cell": "Number 4 of 6. One cell's values scatter about the glass's.", "atoms_in_the_cell": {"N": 18, "Si": 5, "W": 77}, "structure": {"method": "A learned potential's quench, relaxed in r²SCAN by VASP.", "cubic_cell_side_angstrom": 11.334, "positions_angstrom": {"N": [[0.62, 9.39, 7.73], [1.73, 3.11, 10.92], [4.64, 1.36, 1.84], [4.06, 10.54, 0.01], [6.26, 9.63, 1.28], [4.44, 2.98, 11.01], [6.4, 1.34, 10.3], [0.5, 0.76, 10.27], [10.53, 0.34, 8.04], [4.44, 8.59, 4.5], [10.81, 7.14, 4.09], [1.37, 7.12, 5.88], [0.14, 4.42, 4.98], [3.37, 10.92, 3.56], [0.07, 5.31, 2.52], [10.2, 6.67, 6.92], [0.3, 4.59, 7.74], [6.46, 7.31, 10.0]], "Si": [[9.09, 8.0, 1.77], [10.23, 2.76, 0.92], [5.39, 5.13, 1.77], [0.92, 10.03, 1.86], [3.23, 8.29, 9.1]], "W": [[0.75, 1.52, 2.41], [9.63, 5.16, 8.24], [3.06, 11.23, 1.66], [2.94, 8.85, 3.19], [6.29, 1.28, 3.2], [5.84, 3.98, 4.05], [0.32, 7.33, 2.05], [4.44, 6.54, 3.91], [1.12, 4.56, 1.05], [7.31, 6.3, 0.42], [8.81, 1.21, 7.04], [10.67, 10.19, 6.27], [10.52, 3.33, 6.5], [0.83, 8.59, 4.58], [7.48, 2.77, 8.77], [3.22, 4.3, 10.05], [5.44, 9.16, 10.73], [8.31, 2.71, 4.55], [10.57, 8.05, 8.44], [10.2, 6.48, 10.82], [9.72, 5.63, 5.13], [5.04, 10.75, 4.61], [3.79, 10.73, 9.24], [5.67, 7.75, 1.88], [8.26, 1.53, 11.12], [3.21, 4.22, 2.83], [1.46, 2.83, 4.91], [10.66, 0.24, 0.38], [8.9, 4.23, 10.67], [7.44, 9.61, 3.02], [7.64, 4.26, 6.46], [3.08, 2.44, 0.99], [1.02, 10.28, 9.5], [10.86, 8.93, 11.28], [3.73, 6.03, 8.14], [6.01, 0.21, 0.8], [7.65, 3.63, 1.97], [3.75, 1.79, 3.78], [10.51, 3.51, 3.36], [8.8, 1.07, 2.39], [0.38, 4.19, 9.82], [4.63, 6.61, 10.73], [9.44, 10.62, 9.32], [9.41, 5.53, 1.97], [7.93, 11.13, 5.04], [5.95, 1.9, 5.9], [6.15, 3.98, 10.81], [7.38, 6.34, 3.52], [1.97, 1.69, 9.39], [8.28, 10.04, 0.48], [2.32, 10.12, 6.91], [3.27, 7.75, 6.01], [5.07, 3.74, 7.63], [5.68, 8.32, 8.15], [8.09, 7.01, 6.87], [2.6, 8.92, 0.23], [6.34, 8.52, 5.27], [1.43, 5.92, 4.13], [1.59, 6.69, 10.38], [3.01, 6.52, 1.54], [10.28, 2.03, 9.36], [8.11, 9.6, 7.2], [8.25, 8.18, 9.72], [5.66, 6.01, 6.23], [1.16, 6.33, 7.62], [0.7, 1.17, 7.06], [9.26, 8.38, 4.76], [6.78, 5.63, 8.84], [5.67, 10.86, 7.06], [10.51, 1.1, 4.69], [6.86, 10.94, 9.37], [10.13, 10.28, 3.08], [1.59, 11.25, 4.54], [4.7, 1.84, 9.28], [3.4, 1.3, 6.61], [2.1, 3.63, 7.62], [3.69, 4.18, 5.52]]}}, "density": {"method": "The volume that VASP's r²SCAN gave after the learned potential's quench.", "known_error": "Against 31 measured amorphous metals it was 3% high on average, and its root-mean-square error in a change was 9%.", "g_per_cm3": 16.6}, "resistivity": {"method": "Calculated by the Kubo–Greenwood formula, in r²SCAN without spin, by our plane-wave PAW DFT code, at 500 eV on a shifted 3×3×3 mesh. The formula's delta function is broadened to a half-width of 0.1 eV at 1/e of its height. The conductivity is averaged over the axes. The structure is VASP's relaxed one, with no thermal motion, so the temperature enters only by the Fermi function. Spin–orbit coupling, localisation beyond the cell, and a real sample's impurities, voids and surfaces are left out.", "known_error": "It narrowly missed our bar on 93 measured amorphous metals with under 40% of Mn, Fe and Co. It was about 10% low on average, and the root-mean-square error of the logarithm was 26% (32% among films), against 53% for one constant. By a split made afterwards, the 71 that are based on transition metals give 21% against 28%, with 83% of clearly different pairs in the right order, where our bar is 85%. All ten that measure over 300 µΩ cm came out at 0.4 to 0.7 of that. Only one of the 93 held nitrogen, and none was a boride or phosphide of an early transition metal.", "at_300_k_microohm_cm": 174.0, "at_other_broadenings_microohm_cm": {"0.05 eV": 175.0, "0.2 eV": 173.0, "0.4 eV": 162.0}, "notes_on_the_results": {"cautions": ["Among the checked alloys that were calculated at 100 to 200 µΩ cm, one constant did as well as this method (22%), so a small difference from another such alloy may not be real."]}}, "density_of_states": {"method": "Our sums over the same levels, in r²SCAN without spin, by our plane-wave PAW DFT code, each broadened by exp(−x²/s²) with s = 0.15 eV, and counting both spins.", "known_error": "It wasn't checked against measurements. A measured Sommerfeld coefficient is larger than the bare one, by the electrons' coupling to vibrations and spins.", "at_the_fermi_level_per_ev_and_atom": 0.54}, "run_times": ["r²SCAN ground state and Kubo–Greenwood sums in our DFT code (100 atoms): 191 s on 16 vCPUs (AMD EPYC)."]}